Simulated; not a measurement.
{"formula": "Cd2SeS", "space_group": "P3m1", "property": "point defect", "of": {"defect": "Nd on Cd's site", "site": ["Cd", "1a", 0, 0, 0]}, "method": {"name": "HSE06 supercell at one k-point, with the atoms held where r²SCAN+rVV10 left them after a search in PBEsol, and corrected for its size, with the 4f electrons of Nd held in the core, as many as Nd³⁺ has", "program": "VASP 6.6.1, with our DFT code for the band gap and the permittivities, and pydefect 0.10.1 for the correction", "known_error": "This sort of defect wasn't checked systematically, but donors' levels deeper than 0.1 eV were 0.3 eV from measured ones on average, and anion vacancies' 0.5 eV; any level at which the 4f shell of Nd gains or loses an electron is missing, and so is any charge that needs one."}, "notes": ["Charges from +1 to −1 were calculated, in a supercell of 48 atoms whose images lie 10.9 Å apart. There, at one mean-value k-point, away from Γ, VASP relaxed eleven defect structures with PBEsol, and then, with r²SCAN+rVV10, the best at each charge that the defect held. A relaxation stops, often at its first step in the second functional, once it is predicted to gain under 4 meV more in the first or 8 meV in the second, and that gain is counted. One that runs out of steps may have up to 50 meV left. The size correction (after Kumagai and Oba) uses a static permittivity of 9.1 to 9.6 by axis. Of two sites it is on the one that is lowest at a charge of +1, by 0.43 eV in PBEsol. Its other charges were started only there, and on another site its levels may differ.", "Only the nearest neighbours are listed, so longer bonds may be left out.", "A shallow level's depth isn't the hybrid's own, since the model takes its mass and permittivity from the study in r²SCAN.", "The remaining notes are on the crystal's structure and ground state.", "The gap in r²SCAN+rVV10 is typically 20 to 30% too narrow, by our tests."], "caution": "Some of these results are doubtful; see the notes after them.", "structure": {"cell": {"a": 4.227, "c": 6.896}, "sites": [["Cd", "1a", 0, 0, 0], ["Cd", "1b", "1/3", "2/3", 0.4787], ["Se", "1a", 0, 0, 0.6162], ["S", "1b", "1/3", "2/3", 0.111]], "relaxed_in": "r²SCAN+rVV10", "starting_structure": "a calculated one from the Materials Project"}, "values": {"host_band_gap_eV": 1.73, "stable_charges": [1, 0], "transition_levels": [{"charges": "+1/0", "above_valence_band_eV": 1.71, "below_conduction_band_eV": 0.02, "kind": "shallow donor"}]}, "ground_state": {"method": "r²SCAN+rVV10", "program": "our DFT code", "energy_above_hull_meV_per_atom": 7, "magnetic_order": "none"}, "notes_on_the_results": {"notes": ["VASP then ran HSE06 on two of the defect's structures and on the perfect cell, with the atoms held. Those are the states that were stable in r²SCAN or might become so, and the hybrid hasn't tested any other charge. The valence-band top is the perfect cell's highest level, moved by r²SCAN's step from its k-point to the true top, and the gap of 1.7 eV is HSE06's by our DFT code.", "As the Fermi level rises through the gap, the defect's charge goes from +1 to 0. (+1/0) is shallow: no deeper state of its electron was found, and a hydrogen-like model with a calculated band mass of 0.14 free-electron masses binds it by roughly 0.022 eV. No negative state was found to be stable in the gap.", "Counting from the valence-band top, the study from r²SCAN+rVV10's energies, in the same gap, has (+1/0) shallow, about 0.022 eV from the conduction-band bottom by a hydrogen-like model.", "At a charge of +1, it has 3 S at 2.70 Å and 1 Se at 2.90 Å, where Cd had 3 S at 2.56 Å and 1 Se at 2.65 Å, and lies 0.5 Å off the site.", "In HSE06 some of the charge is in a band at a charge of 0, so that state is left out.", "The 4f electrons of Nd are held in the core, so any band edge, level or trapping that they would bring is left out. At a charge of −1 the extra electrons spread widely from each of the search's usual starting structures that settled in PBEsol, whose conduction band lies too low. So four distorted starting structures were relaxed again at a k-point where that band lies 0.76 eV higher. None gave a settled structure with those electrons localised in the gap. A DX centre isn't ruled out.", "These further numbers aren't settled. A state at a charge of 0 isn't counted, since some of the charge is in a band. If it is counted, then by HSE06's own states, at +1 and 0, (+1/0) lies 0.74 eV inside the conduction band. The energy of so spread an electron depends on the cell. At its one k-point, the perfect crystal's lowest empty level lies 1.02 eV above the conduction-band bottom, and the electron gains up to 0.10 eV by exchange with itself."]}, "run_times": {"this_property": ["Our DFT code, r²SCAN single point, 2 runs (4 atoms): 7 s (144 k-points) and 11 s (450 k-points) on 4 vCPUs (AMD EPYC).", "Our DFT code, r²SCAN single point with band energies, 3 runs (4 atoms): from 7 s (144 k-points, bands at 3 k-points) to 11 s (240 k-points, bands at 4 k-points) on 4 vCPUs (AMD EPYC), summing to 28 s.", "Our DFT code, HSE06 single point (4 atoms, 196 k-points): 14 s on 16 vCPUs (AMD EPYC).", "Our DFT code, r²SCAN DFPT Γ-point phonons, permittivity and Born charges with their ground state (4 atoms, 243 k-points, further k-points of its own for the field's response): 39 s on 16 vCPUs (AMD EPYC).", "pydefect, finite-size charge corrections, 11 runs: 2 to 4 s each on 4 vCPUs, summing to 33 s.", "Its runs, timed or not, include those on the perfect crystal, and the semilocal search for the defect's structures."]}}